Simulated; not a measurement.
{"formula": "Ba6Y2Ti4O17", "space_group": "P6_3/mmc", "property": "refractive index and optical absorption", "method": {"name": "r²SCAN by independent particles, moved to HSE06's gap, without excitons, local fields, phonons or spin–orbit coupling", "program": "dft", "known_error": "In our tests on 54 crystals with direct gaps over 1.2 eV, it missed the refractive index measured below the gap by 3% on average, while Abbe numbers were about a quarter too high, and absorption near the edge was often only half the measured."}, "notes": ["The onsets share the error of HSE06's gap. In our tests on 35 oxides of early transition metals to which it gave over 4 eV, HSE06's gap was always wider than the measured one, mostly an edge of absorption, by 1.0 eV on average.", "The remaining notes are on the crystal's structure and ground state.", "In a wide-gap oxide of Ti, V, Nb, Ta, Mo or W, the gap in r²SCAN is typically 0 to 15% below the measured edge of absorption, by our tests."], "values": {"refractive_index_at_long_wavelengths": 1.98, "electronic_permittivity": 3.93, "refractive_index_at_589_nm": 2.02, "refractive_index_at_589_nm_by_polarisation": {"across c": 2.01, "along c": 2.06}, "birefringence_at_long_wavelengths": 0.051, "birefringence_at_589_nm": 0.055, "abbe_number": 33, "onset_of_direct_absorption_at_1_per_μm_eV": 4.63, "onset_above_band_gap_eV": 0.28, "onset_of_direct_absorption_at_10_per_μm_eV": 5.12, "direct_absorption_at_589_nm_per_μm": 0, "efficiency_of_an_ideal_solar_cell_0.5_μm_thick_by_direct_absorption_percent": 0.0}, "structure": {"cell": {"a": 5.934, "c": 29.719}, "sites": [["Ba", "2a", 0, 0, 0], ["Ba", "2b", 0, 0, 0.25], ["Ba", "4f", "1/3", "2/3", 0.0897], ["Ba", "4f", "1/3", "2/3", 0.6843], ["Y", "4e", 0, 0, 0.1268], ["Ti", "4f", "1/3", "2/3", 0.2039], ["Ti", "4f", "1/3", "2/3", 0.5543], ["O", "4f", "1/3", "2/3", 0.005], ["O", "6h", 0.4819, 0.9638, 0.25], ["O", "12k", 0.1681, 0.3362, 0.5772], ["O", "12k", 0.1757, 0.3514, 0.1698]], "relaxed_in": "r²SCAN", "starting_structure": "a measured one from the Crystallography Open Database"}, "ground_state": {"method": "r²SCAN", "program": "dft", "energy_above_hull_meV_per_atom": 0, "magnetic_order": "none"}, "notes_on_the_results": {"notes": ["Every transition is moved up by 1.13 eV, which makes the least direct gap 4.35 eV, as in HSE06. That is also its band gap.", "The transition across r²SCAN's least direct gap, at Γ, is forbidden or nearly so: its Kane energy 2|p|²/m is under 0.01 eV. The first transition at that point whose mean Kane energy is 1 eV or more lies 0.77 eV higher.", "Some polarisation reaches 1 per μm at 4.61 eV, and at 4.92 eV all of them do, a spread of 0.31 eV. By axis, it is first reached at 4.61 eV across c and 4.92 eV along c. In between, the strongest absorption falls back to 1.4 per μm, at 4.91 eV.", "Up to 11 eV, the mean ε₂, smoothed, has peaks of 2.0 at 5.4 eV, 5.7 at 7.5 eV and 6.1 at 9.5 eV."]}, "run_times": {"this_property": ["HSE06 single point with band energies (58 atoms, 16 k-points, bands at 4 k-points): 56 s on 32 vCPUs (AMD EPYC).", "r²SCAN single point with independent-particle optics, 2 runs (58 atoms, 25 k-points): 44 s (1 k-point for the optics, 214 empty bands) and 18 min (306 empty bands) on 16 vCPUs (AMD EPYC).", "Together these used 5.5 vCPU-hours."]}}